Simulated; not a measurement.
{"formula": "Bi7Nb3O18", "space_group": "P1", "property": "point defect", "of": {"defect": "Nb on Bi's site", "site": ["Bi", "1a", 0.6207, 0.8027, 0.6151]}, "method": {"name": "HSE06 supercell at one k-point, with the atoms held where r²SCAN left them after a search in PBEsol, and corrected for its size", "program": "VASP 6.6.1, with our DFT code for the band gap and the permittivities, and pydefect 0.10.1 for the correction", "known_error": "This sort of defect wasn't checked systematically, but donors' levels deeper than 0.1 eV were 0.3 eV from measured ones on average, and anion vacancies' 0.5 eV."}, "notes": ["Charges from +2 to 0 were calculated, in a supercell of 112 atoms whose images lie 10.1 Å apart. There, at one mean-value k-point, away from Γ, VASP relaxed eleven defect structures with PBEsol, and then, with r²SCAN, the best at each charge that the defect held. A relaxation stops, often at its first step in the second functional, once it is predicted to gain under 4 meV more in the first or 8 meV in the second, and that gain is counted. One that runs out of steps may have up to 50 meV left. The size correction (after Kumagai and Oba) uses a static permittivity of 44 to 188 by axis. Of three sites it is on the one that is lowest at a charge of +2, by 0.09 and 1.12 eV in PBEsol. Its other charges were started only there, and on another site its levels may differ. Of the 14 sites that Bi has, only three were calculated.", "VASP then ran HSE06 on three of the defect's structures and on the perfect cell, with the atoms held. Those are the states that were stable in r²SCAN or might become so, and the hybrid hasn't tested any other charge. The valence-band top is the perfect cell's highest level, moved by r²SCAN's step from its k-point to the true top, and the gap of 3.3 eV is HSE06's by our DFT code. These values leave out spin–orbit coupling, which hardly changes the ground state's gap.", "Where Nb has a partly filled d or f shell, its levels are less sure, since its structures and spins are r²SCAN's, and a hybrid too can misplace such a shell.", "In such a compound of Bi and Nb, HSE06's gap may be too wide as well as too narrow, and the levels' depths err with it."], "caution": "Some of these results are doubtful; see the notes after them.", "structure": {"cell": {"a": 6.668, "b": 7.623, "c": 16.656, "alpha": 103.24, "beta": 94.14, "gamma": 89.88}, "sites": [["Bi", "1a", 0, 0, 0], ["Bi", "1a", 0.0015, 0.4763, 0.9748], ["Bi", "1a", 0.1232, 0.5371, 0.6171], ["Bi", "1a", 0.1406, 0.034, 0.585], ["Bi", "1a", 0.2925, 0.9032, 0.7952], ["Bi", "1a", 0.3558, 0.3866, 0.7932], ["Bi", "1a", 0.4653, 0.7543, 0.0148], ["Bi", "1a", 0.4717, 0.2506, 0.0156], ["Bi", "1a", 0.6207, 0.8027, 0.6151], ["Bi", "1a", 0.6341, 0.2884, 0.5858], ["Bi", "1a", 0.6558, 0.0942, 0.1995], ["Bi", "1a", 0.7116, 0.5876, 0.1878], ["Bi", "1a", 0.9094, 0.7052, 0.4107], ["Bi", "1a", 0.9807, 0.2176, 0.4032], ["Nb", "1a", 0.1827, 0.8373, 0.1869], ["Nb", "1a", 0.1871, 0.3336, 0.1899], ["Nb", "1a", 0.4289, 0.4612, 0.4153], ["Nb", "1a", 0.4283, 0.9552, 0.409], ["Nb", "1a", 0.828, 0.6408, 0.7931], ["Nb", "1a", 0.832, 0.1337, 0.7889], ["O", "1a", 0.1171, 0.5028, 0.4337], ["O", "1a", 0.1224, 0.9274, 0.4429], ["O", "1a", 0.1278, 0.5774, 0.7581], ["O", "1a", 0.1327, 0.1736, 0.7752], ["O", "1a", 0.1322, 0.5953, 0.1989], ["O", "1a", 0.1592, 0.312, 0.0578], ["O", "1a", 0.1628, 0.7367, 0.0595], ["O", "1a", 0.2405, 0.0745, 0.1568], ["O", "1a", 0.2865, 0.8257, 0.6622], ["O", "1a", 0.3016, 0.9282, 0.2965], ["O", "1a", 0.3054, 0.9779, 0.9635], ["O", "1a", 0.3088, 0.3613, 0.2959], ["O", "1a", 0.3125, 0.4678, 0.9316], ["O", "1a", 0.3326, 0.3179, 0.644], ["O", "1a", 0.3511, 0.217, 0.4355], ["O", "1a", 0.4593, 0.9723, 0.5348], ["O", "1a", 0.4656, 0.6941, 0.39], ["O", "1a", 0.4696, 0.562, 0.5333], ["O", "1a", 0.4891, 0.3628, 0.1545], ["O", "1a", 0.4911, 0.7858, 0.1557], ["O", "1a", 0.5519, 0.0939, 0.8005], ["O", "1a", 0.5569, 0.6995, 0.7945], ["O", "1a", 0.6403, 0.0342, 0.0708], ["O", "1a", 0.6926, 1.0045, 0.3986], ["O", "1a", 0.6964, 0.3936, 0.3994], ["O", "1a", 0.7347, 0.5231, 0.0625], ["O", "1a", 0.7759, 0.1363, 0.6702], ["O", "1a", 0.7879, 0.5348, 0.6638], ["O", "1a", 0.8018, 0.4079, 0.8187], ["O", "1a", 0.8816, 0.7772, 0.5374], ["O", "1a", 0.8963, 0.8797, 0.7609], ["O", "1a", 0.9068, 0.1592, 0.9102], ["O", "1a", 0.9094, 0.8968, 0.1963], ["O", "1a", 0.9101, 0.2941, 0.2004], ["O", "1a", 0.9254, 0.7499, 0.9043], ["O", "1a", 0.9693, 0.2602, 0.5312]], "relaxed_in": "r²SCAN", "starting_structure": "a guess, made by putting other elements into another crystal's structure, and relaxing or resizing it with learned potentials"}, "values": {"host_band_gap_eV": 3.25, "stable_charges": [2, 1, 0], "further_charges_may_be_stable": true, "transition_levels": [{"charges": "+2/+1", "above_valence_band_eV": null, "below_conduction_band_eV": null}, {"charges": "+1/0", "above_valence_band_eV": null, "below_conduction_band_eV": null}]}, "ground_state": {"method": "r²SCAN", "program": "our DFT code", "energy_above_hull_meV_per_atom": 1, "magnetic_order": "none"}, "notes_on_the_results": {"notes": ["A carrier is widely spread in the hybrid. In so small a cell its exchange with itself and the size correction then make its level too deep, so that isn't settled.", "As the Fermi level rises through the gap, the defect's charge goes from +2 to +1, then 0. (+2/+1) isn't settled, and came out 2.93 eV above the valence-band top and 0.32 eV below the conduction-band bottom. (+1/0) isn't settled: at a charge of 0, a further electron may well be held like the one before it, but this method can't show by how much. It isn't known whether the defect can turn negative.", "Counting from the valence-band top, the study from r²SCAN's energies, in the same gap, has (+2/+1) at 2.99 eV; (+1/0) not settled. That study's energy at a charge of +1 isn't plain r²SCAN's, whose self-interaction tends to spread a carrier. The trapped electron's energy is taken from its orbital, as calculated in the same structure without that carrier. Not all of that study's levels are settled.", "At a charge of +2, it has 6 O at 1.91 to 2.26 Å, where Bi had 6 O at 2.21 to 2.68 Å, and 2 O atoms have moved 0.6 to 0.8 Å towards the defect's site. At a charge of +1, with one unpaired electron and 76% of the atoms' spin on four Nb, it has 6 O at 1.88 to 2.33 Å, where Bi had 6 O at 2.21 to 2.68 Å, and lies 0.3 Å off the site, and one O atom has moved 0.8 Å towards the defect's site.", "At a charge of +1 a carrier has a wide orbital, which in so small a cell gains up to 0.08 eV too much by exchange with itself, so it may be bound that much less.", "These further numbers aren't settled. By HSE06's own states, at +2, +1 and 0, (+1/0) lies 0.25 eV inside the conduction band. The energy of so spread an electron depends on the cell. At its one k-point, the perfect crystal's lowest empty level lies 0.00 eV above the conduction-band bottom, and the electron gains up to 0.08 eV by exchange with itself.", "Places off the site weren't searched at a charge of +2, and so small an ion may lie lower at one. Only the nearest neighbours are listed, so longer bonds may be left out.", "The remaining notes are on the crystal's structure and ground state.", "Without spin–orbit coupling, a wide gap in r²SCAN of an oxide of Bi is typically within about 10% of the measured edge of absorption."]}, "run_times": {"this_property": ["Our DFT code, r²SCAN single point (56 atoms, 12 k-points): 19 s on 16 vCPUs (AMD EPYC).", "Our DFT code, HSE06 single point with band energies (56 atoms, 12 k-points, bands at 2 k-points): 11 min on 32 vCPUs (AMD EPYC).", "Our DFT code, r²SCAN single point with band energies (56 atoms, 32 k-points, bands at 4 k-points): 67 s on 16 vCPUs (Intel Xeon).", "Our DFT code, r²SCAN DFPT Γ-point phonons, permittivity and Born charges with their ground state (56 atoms, 24 k-points, further k-points of its own for the field's response): 92 min on 16 vCPUs (AMD EPYC).", "pydefect, finite-size charge corrections, 17 runs: 2 to 12 s each on 4 vCPUs, summing to 69 s.", "Its runs, timed or not, include those on the perfect crystal, and the semilocal search for the defect's structures."]}}